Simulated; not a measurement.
{"formula": "MnGeO2Br", "space_group": "P2_1/m", "property": "band gap", "method": {"name": "HSE06, without phonons or spin–orbit coupling", "program": "dft", "known_error": "We have no test on such magnets, and in our tests on 44 magnetic insulators of 3d metals HSE06 missed the measured gap by 0.7 eV on average."}, "notes": ["Whether the gap is direct is judged in the zone of the magnetic cell, which is twice as large as the crystal's primitive cell and folds its bands.", "The remaining notes are on the crystal's structure and ground state.", "r²SCAN+U+rVV10 can choose the wrong magnetic order, or give one to a crystal that really has none."], "values": {"band_gap_eV": 1.54, "gap_type": "indirect", "least_direct_gap_eV": 1.71, "sizes_of_the_largest_moments_within_atomic_spheres_μB": {"Mn": 4.19, "Ge": 0.11}}, "structure": {"cell": {"a": 6.354, "b": 3.872, "c": 6.961, "beta": 104.4}, "sites": [["Mn", "2e", 0.1692, 0.25, 0.4203], ["Ge", "2e", 0.125, 0.25, 0.8964], ["O", "2e", 0.9697, 0.25, 0.6383], ["O", "2e", 0.9641, 0.25, 0.0938], ["Br", "2e", 0.5003, 0.25, 0.7292]], "relaxed_in": "r²SCAN+U+rVV10 (U = 1.7 eV on Mn)", "starting_structure": "a calculated one from the Alexandria database"}, "ground_state": {"method": "r²SCAN+U+rVV10", "program": "dft", "energy_above_hull_meV_per_atom": 283, "band_gap_eV": 0.99, "magnetic_order": "antiferromagnetic"}, "run_times": {"this_property": ["HSE06 single point with band energies (20 atoms, 24 k-points, bands at 7 k-points, spin-polarised): 2.6 min on 16 vCPUs (Intel Xeon)."]}}